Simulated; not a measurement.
{"property": "migration barrier of a dopant or an impurity", "host": "GeO2", "host_structure": "α-quartz", "guest": "Pd", "defect": "interstitial Pd", "charge": 0, "unpaired_electrons": 0, "choice_of_charge": "A rough first look in r²SCAN tried the charges +2, +1 and 0. This one was taken as the lowest of those over part of the gap. It needn't be the stable one at a given Fermi level.", "definition": "The highest point of the lowest path that was found on which the guest can travel without end in at least one direction, counted from the defect's lowest form (a form is a relaxed local minimum), at a fixed charge and spin. As for diffusion in equilibrium, the path needn't pass through that form, though a guest that starts there has to get out of it first. The guest may take a host atom's site while that atom stays beside it (within 3.3 Å for the lowest form, unless the path has a lower one, and about 4.7 Å on the way, or 0.3 Å more in the larger cell). It leaves out the energy to form the defect, and any trapping at others.", "method": "Plane-wave PAW DFT in our DFT code, on the host's r²SCAN lattice, with the supercell fixed and all atoms free. Forms were relaxed from many starts and joined by climbing-image elastic bands, in r²SCAN at 420 eV, in 72 sites with one mean-value k-point. The search then went on from its low forms and hops in 243 sites with the Γ point. In all it took 111 relaxations and 76 bands in r²SCAN. r²SCAN's barrier is from single points on the deciding structures, at 520 eV with one mean-value k-point. HSE06's adds to each of those the change from r²SCAN to HSE06 in the 72-site cell, where both relaxed the forms and the bands. HSE06 had no search of its own. The barrier has no spin polarisation. Single points at 420 eV, with the searches' k-points, then tested the lowest form and the highest saddle against r²SCAN's triplet and, if that lay under 2.5 eV above, against a start with opposite spins. Warnings about magnetism can come from those. There is no zero-point, thermal, spin–orbit or added dispersion term.", "known_errors": "Against measured barriers of interstitials, r²SCAN missed 13 in covalent semiconductors, mostly silicon, by 0.11 eV on average (at worst 0.75 too low); 5 of H, Li and He in TiO₂, SnO₂ and In₂O₃ by 0.42 eV on average (at worst 1.15 too low); and 10 loosely measured ones, most in nitrides, by 0.43 eV on average (at worst 1.15 too low). HSE06 did about as well. None was of a halogen or in HfO₂, ZrO₂ or Al₂O₃, and a measured barrier can include trapping or be along a harder direction. The search can miss a lower form or path. A second one, with other random starts and twice the effort, moved 3 of 97 barriers by over 0.1 eV. VASP, on the same structures, came within 0.02 eV of 18 r²SCAN barriers of closed-shell defects in hosts with a gap, on average, and 0.11 at worst.", "migration_barrier_eV": {"r2SCAN": 0.44, "HSE06": 0.37}, "r2SCAN_barrier_is_for_travel": "along [0 0 1]", "directions": {"about": "These are r²SCAN's as relaxed, and those by extent count from form A. Directions and planes are in the conventional cell, and stand for their equivalents, which together may span more dimensions than one path does. All but the lowest had a lighter search, and so are upper bounds.", "r2SCAN_barriers_by_extent_of_travel_eV": {"along [0 0 1]": 0.45, "in all three dimensions": 0.93}}, "path": {"about": "Structures and energies here are r²SCAN's as relaxed, before the final single points, and energies count from form A. A letter stands for all of a form's copies by symmetry, and a hop may be taken either way. Up to five of the lowest forms are listed, with those on the path. Other atoms than those named may lie well off their sites.", "forms": {"A": {"r2SCAN_energy_eV": 0.0, "is": "Pd between the sites. Nearest to the guest are 2 O at 2.04 to 2.16 Å and 1 Ge at 2.36 Å."}, "B": {"r2SCAN_energy_eV": 0.05, "is": "Pd between the sites. Nearest to the guest are 2 O at 2.05 to 2.15 Å and 1 Ge at 2.41 Å."}, "C": {"r2SCAN_energy_eV": 0.3, "is": "Pd between the sites. Nearest to the guest are 4 O at 2.15 to 2.57 Å, 1 Ge at 2.40 Å and 2 Ge at 2.62 to 2.69 Å."}, "D": {"r2SCAN_energy_eV": 0.47, "is": "Pd between the sites. Nearest to the guest are 2 O at 2.04 to 2.05 Å and 2 Ge at 2.45 to 2.50 Å."}, "E": {"r2SCAN_energy_eV": 0.61, "is": "Pd between the sites. Nearest to the guest are 4 O at 2.41 to 2.42 Å, 2 Ge at 2.43 to 2.44 Å and 2 O at 2.83 to 2.85 Å."}}, "hops": [{"hop": 1, "between": ["A", "A"], "largest_moves": "Pd by 2.3 Å", "r2SCAN_energies_along_it_eV": [0.0, 0.17, 0.45, 0.28, 0.07, 0.0], "is_the_highest": true}, {"hop": 2, "between": ["A", "A"], "largest_moves": "Pd by 0.7 Å, O by 0.6 Å and O by 0.6 Å", "r2SCAN_energies_along_it_eV": [0.0, 0.05, 0.18, 0.05, 0.0]}], "a_sequence_of_hops_that_repeats": [1, 2], "at_the_highest_saddle": "Nearest to the guest are 1 Ge at 2.26 Å and 4 O at 2.40 to 2.41 Å."}, "r2SCAN_as_relaxed_by_sites_in_the_supercell_eV": {"72": 0.4, "243": 0.45, "72, for the larger cell's form and saddle": 0.4}, "structures": {"about": "The cells are the host's r²SCAN ones. The atoms are those within 4.5 Å of the guest, in Å from it, as r²SCAN relaxed them. The saddle needn't lie beside the lowest form.", "space_group": "P3_121 (152)", "conventional_cell_ang": [[4.986, 0.0, 0.0], [-2.493, 4.318, 0.0], [0.0, 0.0, 5.677]], "supercell_ang": [[-7.48, 12.955, 0.0], [-7.48, -12.955, 0.0], [0.0, 8.637, 17.032]], "lowest_form": ["Pd 0.00 0.00 0.00", "O 1.73 0.89 0.63", "O -1.75 -1.14 -0.55", "Ge 1.29 1.63 -1.11", "Ge 2.48 -0.69 0.90", "O 1.40 -1.99 1.39", "O -1.78 -0.28 2.20", "O 0.53 -2.43 -1.61", "Ge -2.81 -0.69 0.84", "O -1.28 2.37 1.37", "O 0.60 1.27 -2.74", "Ge -1.11 -2.71 -1.10", "O -1.94 1.89 -1.62", "Ge -1.10 1.26 2.71", "O 0.76 3.23 -0.59", "O 0.53 0.96 3.24", "Ge -1.10 1.32 -3.06", "O 3.33 -1.09 -0.57", "Ge -0.20 3.63 0.81", "O -3.78 0.61 0.25", "O 2.97 1.89 -1.59", "O -1.70 -0.27 -3.51", "O -1.23 -3.70 0.32", "Ge -3.59 1.69 -1.12", "O 3.54 -0.38 2.26", "Ge 1.46 -3.09 2.75", "O -3.79 -2.03 1.33"], "highest_saddle": ["Pd 0.00 0.00 0.00", "Ge -2.26 0.00 0.00", "O 1.94 -1.32 0.48", "O 1.94 1.32 -0.48", "O -1.63 -0.53 -1.69", "O -1.63 0.53 1.69", "Ge -0.74 -2.00 -1.99", "Ge -0.74 2.01 1.99", "Ge 3.00 0.00 0.00", "O 0.94 -1.71 -2.44", "O 0.94 1.71 2.44", "O -0.81 -3.01 -0.55", "O -0.81 3.02 0.55", "Ge 1.92 -2.37 1.89", "Ge 1.92 2.38 -1.89", "O -3.33 -1.30 0.50", "O -3.33 1.31 -0.50", "O 1.02 -1.64 3.20", "O 1.02 1.64 -3.20", "O -1.47 -2.55 2.38", "O -1.47 2.56 -2.38", "O 3.91 -0.39 -1.42", "O 3.91 0.39 1.42", "Ge -0.62 -1.90 3.76", "Ge -0.62 1.91 -3.76", "O 1.24 -3.88 1.35", "O 1.24 3.88 -1.35", "Ge 0.24 -4.30 -0.03", "Ge 0.24 4.30 0.03", "Ge -3.13 -2.34 1.88", "Ge -3.13 2.35 -1.89"]}, "warnings_in_any_run_including_those_set_aside": {"cutoff_below_recommended": "The cutoff of 420 eV is below the recommended 500 eV.", "changed_orbitals": "An atom's p, d or f electrons moved to other orbitals or atoms between two SCF runs.", "barrier_in_doubt": "The path is highest at an end point, so it has no barrier, to the accuracy of force_tolerance.", "neb_electronic_states": "The barrier may be based on energies from two different electronic states.", "neb_end_point": "The first end point is at least 0.046 eV higher than another geometry on the same side of the energy maximum, so the barrier from this end point is underestimated.", "lost_moment": "An atom or the cell lost its initial magnetic moment."}, "run_times": ["a first look at one charge, with several r²SCAN relaxations side by side, in our DFT code (73 atoms): 287 s on 16 vCPUs (AMD EPYC).", "a stretch of the search, which is many r²SCAN relaxations and elastic bands, in our DFT code, 2 runs (73 to 244 atoms): 4,874 to 5,728 s each on 16 vCPUs (AMD EPYC).", "r²SCAN single point, in our DFT code, 2 runs (73 atoms): 17 to 18 s each on 16 vCPUs (AMD EPYC).", "r²SCAN single point, at the higher cutoff and on the finer mesh, in our DFT code, 4 runs (244 atoms): 75 to 93 s each on 16 vCPUs (AMD EPYC).", "relaxations in r²SCAN and then in HSE06, in our DFT code, 2 runs (73 atoms): 81 to 88 s each on 16 vCPUs (AMD EPYC).", "elastic bands in r²SCAN and then in HSE06, with their ends' relaxations, in our DFT code, 2 runs (73 atoms): 322 to 459 s each on 16 vCPUs (AMD EPYC).", "HSE06 single point, in our DFT code (73 atoms): 39 s on 16 vCPUs (AMD EPYC).", "r²SCAN single points that test a closed shell against spin-polarised states, in our DFT code (244 atoms): 390 s on 16 vCPUs (AMD EPYC).", "r²SCAN and HSE06 single points that test a closed shell against spin-polarised states, in our DFT code, 2 runs (73 atoms): 280 to 300 s each on 16 vCPUs (AMD EPYC)."]}